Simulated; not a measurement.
{"formula": "Zr3NiO", "space_group": "Cmcm", "property": "phonon spectrum", "method": {"name": "harmonic phonons by finite displacements in r²SCAN", "program": "The DFT code for the forces and phonopy 4.13 for the interpolation, with our own scripts for the force constants and sums", "known_error": "In our tests on crystals that r²SCAN makes metals without moments, the entropy at 298 K was typically 2% from the measured one and at worst 13% too low (13 crystals), the highest optical frequency at Γ, without any longitudinal shift, typically 4% and at worst 14% (14), and the zone's boundary wasn't tested."}, "notes": ["The force constants are from frozen waves at 14 distinct wavevectors, on a superlattice that is at least 13 Å across. The softest waves were calculated again with more k-points.", "The electrons are smeared by 0.15 eV, which weakens any anomaly that comes from the Fermi surface.", "The sums over the modes are given whether or not the crystal survives to each temperature, and leave out anharmonicity, thermal expansion and the electrons' part.", "The k-points can move a metal's low modes far: in our tests a denser mesh raised one by half in one metal, and made a large imaginary one real in another.", "An instability that the Fermi surface causes between the calculated wavevectors could be missed, as could a weak one to a uniform strain.", "The Debye temperature is that of a Debye spectrum with the same mean frequency, and can lie far from the usual one, which rests on the sound waves.", "The dispersion's lines are in the reciprocal axes of the conventional cell, and run from Γ up to the wave that doubles the primitive cell. A point with * is interpolated, which is least sure for the lowest branches, and can make a real mode imaginary.", "Wavevectors q are in the reciprocal axes of the conventional cell. After ≡ comes the shortest equivalent one."], "structure": {"cell": {"a": 3.334, "b": 10.944, "c": 8.79}, "sites": [["Zr", "4c", 0, 0.0658, 0.25], ["Zr", "8f", 0, 0.3649, 0.0595], ["Ni", "4c", 0, 0.7558, 0.25], ["O", "4a", 0, 0, 0]], "relaxed_in": "r²SCAN", "starting_structure": "a calculated one from the Materials Project"}, "values": {"has_imaginary_modes": false, "highest_frequency_cm-1": 419, "optical_frequencies_at_gamma_cm-1": [88, 113, 113, 123, 125, 135, 145, 160, 160, 168, 170, 175, 177, 179, 185, 186, 193, 200, 203, 214, 226, 374, 377, 406, 412, 412, 419], "frequencies_at_zone_boundary_cm-1": {"q = (1/2, 1/2, 0)": [28, 54, 132, 138, 142, 145, 148, 150, 150, 153, 160, 164, 165, 170, 172, 178, 181, 185, 193, 200, 210, 218, 224, 235, 377, 384, 387, 393, 396, 398], "q = (0, 0, 1/2)": [51, 51, 64, 64, 109, 109, 124, 124, 134, 134, 161, 161, 165, 165, 178, 178, 186, 186, 188, 188, 200, 200, 222, 222, 374, 374, 409, 409, 416, 416], "q = (1/2, 1/2, 1/2)": [51, 51, 129, 129, 139, 139, 147, 147, 159, 159, 162, 162, 166, 166, 180, 180, 184, 184, 193, 193, 212, 212, 230, 230, 380, 380, 392, 392, 397, 397], "q = (1, 0, 0) ≡ (0, 1, 0)": [60, 64, 103, 106, 114, 115, 119, 126, 143, 146, 151, 152, 154, 167, 168, 168, 180, 188, 194, 200, 201, 210, 211, 212, 370, 373, 403, 407, 415, 419], "q = (1, 0, 1/2) ≡ (0, 1, 1/2)": [90, 90, 92, 92, 102, 102, 118, 118, 144, 144, 151, 151, 164, 164, 177, 177, 182, 182, 192, 192, 207, 207, 214, 214, 370, 370, 410, 410, 410, 410]}, "dispersion_cm-1": {"(ζ, 0, 0)": {"ζ = 0": [0, 0, 0, 88, 113, 113, 123, 125, 135, 145, 160, 160, 168, 170, 175, 177, 179, 185, 186, 193, 200, 203, 214, 226, 375, 377, 406, 412, 413, 419], "ζ = 1/2": [34, 55, 137, 140, 142, 143, 146, 147, 149, 158, 160, 162, 164, 174, 177, 179, 180, 183, 197, 201, 202, 222, 222, 236, 377, 385, 388, 395, 396, 398], "ζ = 1": [60, 64, 103, 106, 114, 115, 119, 126, 143, 146, 151, 152, 154, 167, 168, 168, 180, 188, 194, 200, 201, 210, 211, 212, 370, 373, 403, 407, 415, 419]}, "(0, ζ, 0)": {"ζ = 0": [0, 0, 0, 88, 113, 113, 123, 125, 135, 145, 160, 160, 168, 170, 175, 177, 179, 185, 186, 193, 200, 203, 214, 226, 375, 377, 406, 412, 413, 419], "ζ = 1/2": [40, 45, 85, 106, 111, 116, 118, 124, 130, 138, 139, 160, 163, 167, 179, 181, 188, 188, 190, 197, 197, 203, 211, 216, 373, 374, 407, 408, 414, 418], "ζ = 1": [60, 64, 103, 106, 114, 115, 119, 126, 143, 146, 151, 152, 154, 167, 168, 168, 180, 188, 194, 200, 201, 210, 211, 212, 370, 373, 403, 407, 415, 419]}, "(0, 0, ζ)": {"ζ = 0": [0, 0, 0, 88, 113, 113, 123, 125, 135, 145, 160, 160, 168, 170, 175, 177, 179, 185, 186, 193, 200, 203, 214, 226, 375, 377, 406, 412, 413, 419], "ζ = 1/4*": [26, 32, 58, 75, 93, 115, 129, 133, 135, 147, 152, 156, 168, 170, 172, 179, 183, 185, 190, 193, 195, 203, 217, 225, 374, 376, 407, 411, 413, 418], "ζ = 1/2": [51, 51, 64, 64, 109, 109, 124, 124, 134, 134, 161, 161, 165, 165, 178, 178, 186, 186, 188, 188, 200, 200, 222, 222, 374, 374, 409, 409, 416, 416]}}, "density_of_states": {"bin_width_cm-1": 25, "percent_of_modes": [0, 1, 3, 5, 7, 16, 17, 19, 10, 2, 0, 0, 0, 0, 2, 11, 7]}, "mean_frequency_cm-1": 205, "mean_frequency_by_element_cm-1": {"Zr": 164, "Ni": 150, "O": 382}, "debye_temperature_of_the_mean_frequency_K": 393, "widest_gap_cm-1": 133, "branch_groups": [{"branches": 24, "range_cm-1": [0, 237], "kinetic_energy_percent": {"Zr": 74, "Ni": 25}}, {"branches": 6, "range_cm-1": [370, 419], "kinetic_energy_percent": {"O": 95}}], "zero_point_energy_meV_per_atom": 38.1, "vibrational_free_energy_meV_per_atom": {"50 K": 38, "100 K": 35, "200 K": 20, "298 K": -6, "600 K": -127, "1000 K": -345}, "vibrational_entropy_J_per_K_mol_atoms": {"50 K": 2.1, "100 K": 8.6, "200 K": 20.7, "298 K": 29.4, "600 K": 45.9, "1000 K": 58.5}, "isochoric_heat_capacity_J_per_K_mol_atoms": {"50 K": 5.3, "100 K": 13.7, "200 K": 20.5, "298 K": 22.7, "600 K": 24.3, "1000 K": 24.7}, "isochoric_specific_heat_at_298_K_J_per_g_K": 0.326, "mean_on_site_force_constant_N_per_m": {"Zr": 158, "Ni": 84, "O": 140}, "rms_displacement_along_one_axis_at_298_K_Å": {"Zr": 0.068, "Ni": 0.093, "O": 0.074}, "rms_displacement_along_one_axis_at_0_K_Å": {"Zr": 0.036, "Ni": 0.047, "O": 0.054}, "rms_displacement_by_axis_at_298_K_Å": {"Zr": {"a": 0.066, "b": 0.072, "c": 0.068}, "Ni": {"a": 0.114, "b": 0.078, "c": 0.083}, "O": {"a": 0.074, "b": 0.074, "c": 0.073}}}, "ground_state": {"method": "r²SCAN", "program": "dft", "energy_above_hull_meV_per_atom": 0, "magnetic_order": "none"}, "notes_on_the_results": {"notes": ["The zone's boundary is listed only where a wave doubles the cell. The softest mode there has 59% of its kinetic energy on Ni and 41% on Zr. Ni moves furthest."]}, "run_times": {"this_property": ["r²SCAN single point, 112 runs: from 18 s (10 atoms, 1,536 k-points) to 4.1 min (40 atoms, 192 k-points) on 16 vCPUs (AMD EPYC), summing to 3.9 h.", "phonopy, phonon spectrum and thermal properties from given force constants (10 atoms): 2 s on 4 vCPUs (AMD EPYC).", "phonopy, phonon density of states from given force constants (10 atoms): 2 s on 4 vCPUs (AMD EPYC).", "phonopy, phonon dispersion from given force constants (10 atoms): 2 s on 4 vCPUs (AMD EPYC).", "Together these used 63 vCPU-hours."]}}